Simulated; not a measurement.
{"formula": "WMoTeSe2S", "space_group": "P3m1", "property": "Bader charges", "method": {"name": "r²SCAN+rVV10, with Bader's analysis of the density", "program": "our DFT code", "known_error": "In our tests on over 100 crystals, our DFT code's and VASP's mean charges of an element differed by 0.01 e in the median, and by about 0.3 e at most, in perchlorates, where our DFT code's match a calculation with all the electrons."}, "notes": ["Sites are numbered by element in the order of the structure's list, and are given only where an element's atoms differ by 0.05 e or more.", "A Bader charge is not an oxidation state: in a salt it's usually smaller, and in an alloy it also counts how the atoms share the space.", "Our own script averages the atoms' charges, and gives any maximum of the density on a bond between two like atoms of a non-metal or metalloid to those atoms.", "Electrons between the atoms, as in an electride, count as an atom's unless the density has a maximum there.", "The values leave out spin–orbit coupling."], "caution": "The crystal's structure or ground state is in some doubt; see the notes after the results.", "values": {"mean_charges_e": {"W": 0.91, "Mo": 1.21, "Te": -0.3, "Se": -0.56, "S": -0.7}, "charges_of_unlike_sites_e": {"W1": 1.18, "W2": 0.65, "Mo1": 1.36, "Mo2": 1.07, "Se1": -0.52, "Se2": -0.54, "Se3": -0.6, "Se4": -0.59}, "mean_basin_volumes_Å3": {"W": 15.1, "Mo": 13.6, "Te": 27.2, "Se": 24.2, "S": 22.4}}, "structure": {"cell": {"a": 3.324, "c": 26.468}, "sites": [["W", "1a", 0, 0, 0], ["W", "1b", "1/3", "2/3", 0.2622], ["Mo", "1a", 0, 0, 0.5145], ["Mo", "1b", "1/3", "2/3", 0.7528], ["Te", "1a", 0, 0, 0.1908], ["Te", "1a", 0, 0, 0.3337], ["Se", "1a", 0, 0, 0.6905], ["Se", "1a", 0, 0, 0.8152], ["Se", "1b", "1/3", "2/3", 0.0626], ["Se", "1b", "1/3", "2/3", 0.9374], ["S", "1b", "1/3", "2/3", 0.4575], ["S", "1b", "1/3", "2/3", 0.5716]], "relaxed_in": "r²SCAN+rVV10", "starting_structure": "a calculated one from the Alexandria database"}, "ground_state": {"method": "r²SCAN+rVV10", "program": "our DFT code", "energy_above_hull_meV_per_atom": 80, "magnetic_order": "none"}, "notes_on_the_results": {"notes": ["The remaining notes are on the crystal's structure and ground state.", "The crystal's relaxation moved far from the starting structure.", "Another structure of this formula, one from the Materials Project in space group P3m1 too but with its atoms arranged differently, lies 34 meV per atom below the crystal.", "The ground state's bands, in r²SCAN+rVV10, touch or overlap only slightly, and that functional can close a real gap."]}, "run_times": {"this_property": ["Our DFT code, r²SCAN+rVV10 single point with Bader charges (12 atoms, 441 k-points): 30 s on 16 vCPUs (AMD EPYC)."]}}